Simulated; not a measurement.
{"formula": "EuPtBr6", "space_group": "C2/c", "property": "band gap", "method": {"name": "HSE06, without phonons or spin–orbit coupling", "program": "our DFT code", "known_error": "In our tests on three rock-salt chalcogenides of divalent europium, HSE06's gap was 1 to 1.5 eV narrower than the measured one, and we have no test on its other compounds."}, "notes": ["The least direct gap is taken within one spin.", "With divalent europium this gap depends on the code: VASP's is usually about 0.3 eV narrower than our DFT code's.", "HSE06 with spin–orbit coupling isn't set up here for magnets.", "Spin–orbit coupling, which is left out, may change this gap.", "Coordinates of k are in the reciprocal axes of the conventional cell.", "The remaining notes are on the crystal's structure and ground state.", "r²SCAN can make the volume of a compound of divalent Eu 5% too small.", "Going by its formulas, the lowest mixture of competing phases holds more trivalent Eu than the crystal does. r²SCAN binds that ion too weakly, and so puts the crystal too low against that mixture, by up to about 40 meV per atom."], "caution": "The crystal's structure or ground state is in some doubt; see the notes after the results.", "values": {"band_gap_eV": 0.97, "gap_type": "indirect, but nearly direct", "valence_top_at": "Γ", "conduction_bottom_at": "zone-boundary point k = (1, 0, 0)", "least_direct_gap_eV": 0.99, "least_direct_gap_at": "zone-boundary point k = (1, 0, 0)", "band_gap_with_spin_orbit_eV": null}, "structure": {"cell": {"a": 9.853, "b": 8.664, "c": 10.705, "beta": 86.2}, "sites": [["Eu", "4e", 0, 0.0389, 0.25], ["Pt", "4c", 0.25, 0.25, 0], ["Br", "8f", 0.0176, 0.3234, 0.0819], ["Br", "8f", 0.184, 0.2737, 0.7797], ["Br", "8f", 0.1817, 0.0273, 0.5018]], "relaxed_in": "r²SCAN+rVV10", "starting_structure": "a guess, made by putting other elements into another crystal's structure, and relaxing or resizing it with learned potentials"}, "ground_state": {"method": "r²SCAN+rVV10", "program": "our DFT code", "energy_above_hull_meV_per_atom": 0, "band_gap_eV": 0.0, "band_gap_with_spin_orbit_eV": 0.0, "magnetic_order": "ferromagnetic", "kind_of_order_is_decided_in_this_method": false}, "notes_on_the_results": {"notes": ["Both edges belong to the majority spin.", "The structure was relaxed as a metal's, since r²SCAN+rVV10 leaves it no gap.", "The remaining notes are on the crystal's structure and ground state.", "The crystal's relaxation moved far from the starting structure.", "The magnetic order is undecided, since the lowest states are too close to rank with confidence.", "r²SCAN puts europium's filled 4f states too high, which often closes a gap, and then makes its magnetic order unreliable. In that functional the crystal's electrons nearly fill whole bands, so the real one may well be a semiconductor.", "Spin–orbit coupling takes the ground state's density of states at the Fermi level from 0.59 to 1.11 per eV per atom. So large a change may come from a sharp peak, and is then unreliable.", "r²SCAN+rVV10 can choose the wrong magnetic order in a metal."]}, "run_times": {"this_property": ["Our DFT code, HSE06 single point with band energies, 2 runs (16 atoms, 32 k-points, spin-polarised): 44 s (bands at 1 k-point) and 1.9 min (bands at 5 k-points) on 32 vCPUs (Intel Xeon).", "Our DFT code, PBEsol+U single point (16 atoms, 9 k-points, spin-polarised): 7 s on 4 vCPUs (Intel Xeon).", "Our DFT code, HSE06 single point (16 atoms, 32 k-points, spin-polarised): 77 s on 32 vCPUs (Intel Xeon).", "Together these used 2.1 vCPU-hours."]}}